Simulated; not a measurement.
{"formula": "Ti4In5Al2", "space_group": "P2/m", "property": "plasma frequency and Fermi velocity", "method": {"name": "r²SCAN", "program": "The DFT code and BoltzTraP2 26.3.1", "known_error": "In our tests on 28 metals, its plasma frequencies missed the measured ones by 13% in the median and were mostly too high, most of all in the magnets Fe and FeSn, at 1.7 and 2.6 times the measured."}, "notes": ["BoltzTraP2 interpolated the bands from 2807 irreducible k-points. The sums over the Fermi surface are at 300 K, without spin–orbit coupling. The plasma frequency is Drude's, unscreened. All electrons are taken to have one mean free path λ, which isn't calculated. Correlations that make electrons heavier are left out.", "These are the figures of the magnetic order that is given, and can change much with that order."], "caution": "The crystal's structure or ground state is in some doubt; see the notes after the results.", "values": {"plasma_frequency_eV": 1.51, "rms_fermi_velocity_1e5_m_per_s": 2.0, "resistivity_times_mean_free_path_1e-16_ohm_m2": 46.6, "lowest_plasma_frequency_eV": 0.8, "highest_plasma_frequency_eV": 1.93, "resistivity_times_mean_free_path_along_best_axis_1e-16_ohm_m2": 31.5, "resistivity_times_mean_free_path_along_worst_axis_1e-16_ohm_m2": 130}, "structure": {"cell": {"a": 7.467, "b": 3.056, "c": 9.252, "beta": 94.93}, "sites": [["Ti", "2m", 0.2618, 0, 0.5672], ["Ti", "2m", 0.3101, 0, 0.1334], ["In", "1b", 0, 0.5, 0], ["In", "2n", 0.0483, 0.5, 0.3267], ["In", "2n", 0.343, 0.5, 0.8558], ["Al", "2n", 0.427, 0.5, 0.3682]], "relaxed_in": "r²SCAN", "starting_structure": "a calculated one from the Alexandria database"}, "ground_state": {"method": "r²SCAN", "program": "dft", "energy_above_hull_meV_per_atom": 56, "magnetic_order": "antiferromagnetic"}, "notes_on_the_results": {"notes": ["The plasma frequency is 1.93 eV along b, 1.56 at 6° from a and 0.80 at 6° from the normal to the ab plane, with a root mean square of 1.51. On their own k-mesh, these sums have 0.41 states per eV and atom at the Fermi level.", "The resistivity times λ is 31.5 × 10⁻¹⁶ Ω m² along b, 40.1 at 6° from a and 130 at 6° from the normal to the ab plane, with a harmonic mean of 46.6.", "The remaining notes are on the crystal's structure and ground state.", "Only some starts reach its moments, and DFT often gives such a metal moments that the real one lacks, so this one's may not be real."]}, "run_times": {"this_property": ["r²SCAN single point with band energies, 14 runs (22 atoms, 200 k-points, spin-polarised): from 43 s (bands at 57 k-points) to 3.3 min (bands at 561 k-points) on 16 vCPUs (AMD EPYC), summing to 31 min.", "BoltzTraP2, band interpolation and Boltzmann transport, 5 runs (22 atoms): from 4 s (22 bands, 57 irreducible k-points) to 55 s (24 bands, 2,807 irreducible k-points) on 4 vCPUs (AMD EPYC), summing to 81 s.", "Together these used 8.4 vCPU-hours."]}}